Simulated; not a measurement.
{"formula": "Sr2Pd2Bi", "space_group": "Immm", "property": "relaxed structure and formation energy", "method": {"name": "r²SCAN+rVV10", "program": "our DFT code"}, "notes": ["A learned potential took the relaxation's first steps, and DFT finished it. No distortion of lower symmetry was looked for, except any that an order of spins or orbitals brings, so the crystal may be unstable against one.", "The values with spin–orbit coupling rest on a further run, with no atom moved. All the others leave it out. In our tests on six compounds, our DFT code and VASP differed by 0.01 eV per atom on average in the coupling's effect on the formation energy.", "The hull is built from a list of measured and predicted phases of these elements, in the same method. Most of those were relaxed by a learned potential and then loosely by DFT, which in a few left the potential's cell as it was.", "In our tests the cohesive energies of 22 transition metals missed by 0.4 eV per atom on average, and a compound carries its elements' errors in proportion.", "Without spin–orbit coupling, which lowers free atoms of Tl, Pb, Bi and Po, the cohesive energy is too high.", "The states at the Fermi level are averaged over about 0.1 eV.", "The formation energy is relative to fcc Sr (ferromagnetic in r²SCAN+rVV10, unlike the real metal; the moments lower that metal by about 8 meV per Sr atom), fcc Pd (ferromagnetic in r²SCAN+rVV10, unlike the real metal; the moments lower that metal by about 10 meV per Pd atom) and rhombohedral Bi.", "Our list of phases has no other structure of this formula, so none was compared."], "values": {"formation_energy_eV_per_atom": -0.773, "energy_above_hull_meV_per_atom": 58, "cohesive_energy_eV_per_atom": 3.84, "band_gap_eV": 0.0, "states_at_fermi_level_per_eV_per_atom": 0.43, "unenhanced_sommerfeld_coefficient_mJ_per_K2_per_mol_of_atoms": 1.02, "density_g_per_cm3": 7.71, "volume_Å3_per_atom": 25.73, "magnetic_order": "none", "formation_energy_with_spin_orbit_eV_per_atom": -0.753, "band_gap_with_spin_orbit_eV": 0.0, "states_at_fermi_level_with_spin_orbit_per_eV_per_atom": 0.45, "dimensions_of_bonding": 3, "is_polar": false, "nearest_neighbours_Å": {"Pd–Pd": 2.71, "Pd–Bi": 2.88, "Sr–Pd": 3.17}, "neighbours": {"Sr": "6 Pd (2 at 3.17 and 4 at 3.27 Å), 4 Bi (2 at 3.55 and 2 at 3.56 Å) and 5 Sr (1 at 3.69 and 4 at 3.92 Å)", "Pd": "2 Pd at 2.71 and 3.36 Å, 2 Bi at 2.88 Å and 6 Sr (2 at 3.17 and 4 at 3.27 Å)", "Bi": "4 Pd at 2.88 Å and 8 Sr (4 at 3.55 and 4 at 3.56 Å) [distorted icosahedron]"}, "lowest_mixture_of_other_formulas": [{"formula": "SrPd2", "space_group": "Fd-3m", "share_of_atoms": 0.4, "formation_energy_eV_per_atom": -0.652, "structure_is_from": "the Materials Project"}, {"formula": "Sr3PdBi2", "space_group": "Pnma", "share_of_atoms": 0.4, "formation_energy_eV_per_atom": -1.01, "structure_is_from": "Alexandria"}, {"formula": "SrPdBi", "space_group": "Pnma", "share_of_atoms": 0.2, "formation_energy_eV_per_atom": -0.833, "structure_is_by_analogy": true}], "energy_above_that_mixture_meV_per_atom": 58}, "structure": {"cell": {"a": 4.678, "b": 6.075, "c": 9.053}, "sites": [["Sr", "4i", 0, 0, 0.2962], ["Pd", "4g", 0, 0.2768, 0], ["Bi", "2b", 0, 0.5, 0.5]], "relaxed_in": "r²SCAN+rVV10", "before_relaxation": {"source": "a calculated one from the Alexandria database", "space_group": "Immm", "cell": {"a": 4.701, "b": 6.224, "c": 9.2}, "sites": [["Sr", "4i", 0, 0, 0.2965], ["Pd", "4g", 0, 0.2795, 0], ["Bi", "2b", 0, 0.5, 0.5]]}}, "notes_on_the_results": {"notes": ["The relaxed crystal is itself among the listed phases, one from Alexandria.", "No lower state came from starting with parallel spins."], "on_the_method": {"known_error": "On compounds with a large volume per atom in our tests, it missed measured formation enthalpies by 0.06 eV per atom and volumes by 1.7% on average. Its competing phases and elements may have used any of our builds. Put on one zero, their energies agreed within 0.13 meV per atom in nine of ten, but about one magnetic run in fifty ended in another state."}}, "run_times": {"relaxation_and_ground_state": ["The learned potential PET-MAD, first guess at the structure, which DFT may not use (5 atoms): 7 s on 4 vCPUs (AMD EPYC).", "Our DFT code, r²SCAN+rVV10 single point, 5 runs (5 atoms): from 8 s (72 k-points, spin-polarised) to 18 s (756 k-points) on 4 vCPUs (AMD EPYC), summing to 59 s.", "Our DFT code, r²SCAN+rVV10 relaxation, 2 runs (5 atoms, 5 steps): 9 s (288 k-points) and 12 s (756 k-points) on 16 vCPUs (AMD EPYC).", "Our DFT code, r²SCAN+rVV10 single point with band energies (5 atoms, 432 k-points, bands at 268 k-points): 7 s on 16 vCPUs (AMD EPYC).", "Our DFT code, r²SCAN+rVV10 single point with density of states (5 atoms, 180 k-points, 1,440-point k-mesh for the density of states): 7 s on 16 vCPUs (AMD EPYC).", "Our DFT code, r²SCAN+rVV10+SOC single point with density of states (5 atoms, 180 k-points, 1,440-point k-mesh for the density of states): 25 s on 16 vCPUs (AMD EPYC).", "Together these used 20 vCPU-minutes."]}}